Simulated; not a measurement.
{"formula": "Hf5ZnSb3", "space_group": "P6_3/mcm", "property": "phonon-limited electrical resistivity", "method": {"name": "Harmonic phonons and their coupling to the electrons by linear response in PBEsol, with spin–orbit coupling, and then the Boltzmann equation, whose result our own script scales to the converged plasma energy", "program": "dft", "known_error": "In our tests on 16 heavy metals it gave 0.6 to 1.3 times the measured resistivities, and typically 0.85 times."}, "notes": ["The mesh of phonons stands for a supercell 11 Å wide. The electrons' smearing of 0.4 eV, with which the phonons were calculated, can hide a weak charge-density wave. For the sums over the Fermi surface, the phonons and their coupling were interpolated onto a much denser mesh.", "The resistivity that is given without an axis is the inverse of the conductivity's mean over directions, the mean free path is a mean too, and the plasma energy a root mean square.", "In our tests on 19 superconductors, which were without spin–orbit coupling, λ in PBEsol missed the value inferred from experiment by a factor of 1.4 on average.", "It's in PBEsol since we don't run r²SCAN's linear response with spin–orbit coupling."], "caution": "Some of these results are doubtful; see the notes after them.", "structure": {"cell": {"a": 8.557, "c": 5.748}, "sites": [["Hf", "4d", "1/3", "2/3", 0], ["Hf", "6g", 0.2679, 0, 0.25], ["Zn", "2b", 0, 0, 0], ["Sb", "6g", 0.6137, 0, 0.25]], "relaxed_in": "r²SCAN", "starting_structure": "a calculated one from the Materials Project"}, "values": {"resistivity_300K_microohm_cm": 67, "resistivity_by_axis_300K_microohm_cm": {"a": 84, "c": 47}, "resistivity_rise_300K_percent_per_K": 0.35, "resistivity_77K_microohm_cm": 13, "resistivity_of_8nm_wire_along_best_of_three_axes_300K_microohm_cm": 65, "current_weighted_mean_free_path_300K_nm": 5.2, "drude_lifetime_300K_fs": 15, "electronic_thermal_conductivity_by_wiedemann_franz_300K_W_per_m_K": 11, "plasma_energy_eV": 2.2, "plasma_energy_by_axis_eV": {"a": 2.0, "c": 2.5}, "root_mean_square_fermi_speed_1e6_m_per_s": 0.3, "states_of_both_spins_at_fermi_level_per_eV_per_atom": 0.42, "electron_phonon_coupling_lambda": 0.26, "transport_electron_phonon_coupling": 0.27, "phonon_energy_below_which_half_of_the_transport_coupling_lies_meV": 12, "phonon_energy_below_which_half_of_the_resistivity_at_77K_lies_meV": 11}, "ground_state": {"method": "r²SCAN", "program": "dft", "energy_above_hull_meV_per_atom": 0, "magnetic_order": "none"}, "notes_on_the_results": {"notes": ["The values aren't for the structure given, but for the one to which it relaxes again in PBEsol without spin–orbit coupling, where its volume is 2.2% smaller.", "In μΩ cm, the resistivity is 1207 times the transport coupling, λ_tr, over the square of the plasma energy in eV, times 0.97 for how fully 300 K excites the phonons, and times 1.02 for the rest: the current favours the states that scatter least, and the bands change within kT of the Fermi level. The rise with temperature and the value at 77 K are by Ziman's formula, which at 77 K lay 10 to 80% above the full Boltzmann equation in our tests.", "The wire is a square one along c, the best of three directions at right angles, whose walls scatter every electron diffusely. Wires in other directions may differ: in our two tests on cubic metals, they gave up to 7% more in NiAl, and about twice as much in ReO₃.", "The mean free path isn't scaled to the converged plasma energy, and its convergence with the mesh for the Fermi surface wasn't checked. With an eighth of the points on the mesh for the Fermi surface, the resistivity comes out within 1%, and the wire's differs by 1%. The full mesh's density of states is within 3% of the converged one. The phonons' own mesh wasn't refined."]}, "run_times": {"this_property": ["PBEsol single point, 2 runs (18 atoms): 8 s (36 k-points) and 22 s (324 k-points) on 4 vCPUs (AMD EPYC 9R45).", "PBEsol relaxation (18 atoms, 175 k-points, 5 steps): 36 s on 4 vCPUs (Intel Xeon Platinum 8375C).", "PBEsol+SOC DFPT electron–phonon coupling with its ground state, Boltzmann resistivity and Eliashberg equations (18 atoms, 6×6×6 k-mesh, 2×2×2 q-mesh, 14×14×14 fine k- and q-mesh): 3.4 h on 60 vCPUs (Intel Xeon).", "Together these used 206 vCPU-hours."]}}